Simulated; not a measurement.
{"material": "amorphous Lu₀.₉Zr₀.₁O₁.₅₅ on GaN", "family": "amorphous insulators on GaN and silicon carbide", "design": {"channel": "GaN", "host": "Lu", "guest": "Zr", "share": 0.1, "nitrogen": 0}, "what": "one periodic stack of amorphous Lu₀.₉Zr₀.₁O₁.₅₅ and GaN(0001), with two interfaces", "formula": "Ga120Lu36Zr4H18N120O71", "method": "Quenched from the melt with the learned potential PET-MAD, and partly relaxed in r²SCAN with the channel's inner planes held. The barriers use this stack's line-up, HSE06 edges for the channel, and dielectric-dependent PBE0 edges for the vibrating glass. The channel is two mirrored halves, whose backs are capped with hydrogen and face each other across a gap.", "check_against_measurements": {"summary": "Barriers for holes were compared with 18 photoemission values from three groups, mostly of simple oxides on GaN. A change of insulator within one group's values was 0.63 eV off, against 1.03 eV for predicting no change, but among the metal oxides alone it was hardly better than predicting no change. Barriers for electrons failed the same check (1.6 eV off, no better than no change), and oxynitrides, the interface's own dipole and the other properties are unchecked.", "properties": {"barrier for holes": {"bar": "missed, with an error in a change of 0.63 eV, where 0.5 was allowed and predicting no change gives 1.03", "least_change_taken_as_resolved": "0.65 eV"}}, "failed": {"barrier for electrons": "an error in a change of 1.63 eV, against a bar of 0.50 and 1.60 for predicting no change"}}, "known_limit": "Against 12 measured cases on GaN and SiC, ten of this method's conduction edges were within about 0.8 eV, as often high as low. MgO's was about 3 eV too low, and that of an oxide of Al and Ti 1.5 eV too high. So a change in the barrier for electrons between insulators was no better than predicting none.", "caveats": ["By our own rule, a cell is partly crystallised if its cations' strongest Bragg peak is over half a perfect crystal's. Glassy ones have 0.15 to 0.4 of it, and some lie between.", "The hybrid's gaps of these glasses can miss those of real films by about 2 eV either way. Silica's is 9.9 eV against a measured 8.9 (Afanas'ev and Stesmans, 2000), and MgO's barriers on GaN are 2.3 eV for holes and 0.1 for electrons, against a measured 1.2 and 2.8 (Supardan and colleagues, 2019)."], "quench_ps": 13.8, "partly_crystallised": false, "strongest_bragg_peak_of_the_cations": 0.218, "barriers_ev": {"electrons": 2.282, "holes": 0.353}, "r2scan_gap_at_one_k_point_ev": 1.716, "largest_force_left_ev_angstrom": 0.088, "structure_from_learned_potential": {"lattice_angstrom": [[9.567, 5.524, 0.0], [-9.567, 5.524, 0.0], [0.0, 0.0, 45.196]], "sites_fractional": [["Ga", 0.9976, 0.4965, 0.6124], ["Ga", 0.1624, 0.8317, 0.6204], ["Ga", 0.9955, 0.9974, 0.6189], ["Ga", 0.1657, 0.3315, 0.6179], ["Ga", 0.3327, 0.6685, 0.6221], ["Ga", 0.3301, 0.1654, 0.6215], ["Ga", 0.495, 0.4981, 0.6218], ["Ga", 0.6625, 0.833, 0.6229], ["Ga", 0.4966, 0.9983, 0.6222], ["Ga", 0.6606, 0.3296, 0.6229], ["Ga", 0.8295, 0.6648, 0.6217], ["Ga", 0.819, 0.1577, 0.6175], ["N", 0.1647, 0.665, 0.6065], ["N", 0.3303, 0.9976, 0.607], ["N", 0.1645, 0.1639, 0.6057], ["N", 0.3316, 0.5018, 0.6065], ["N", 0.4971, 0.8336, 0.607], ["N", 0.4982, 0.3338, 0.6073], ["N", 0.6633, 0.6645, 0.6078], ["N", 0.8273, 0.9944, 0.6053], ["N", 0.6568, 0.166, 0.6059], ["N", 0.8292, 0.4969, 0.6075], ["N", 0.9946, 0.8288, 0.6063], ["N", 0.9933, 0.3273, 0.6056], ["Ga", 0.1691, 0.6688, 0.5625], ["Ga", 0.334, 0.0004, 0.5638], ["Ga", 0.1671, 0.1656, 0.5629], ["Ga", 0.3344, 0.5012, 0.5633], ["Ga", 0.5004, 0.8341, 0.5639], ["Ga", 0.4997, 0.3335, 0.564], ["Ga", 0.6659, 0.6668, 0.5641], ["Ga", 0.832, 0.9979, 0.5628], ["Ga", 0.6642, 0.1664, 0.5631], ["Ga", 0.8303, 0.4996, 0.5628], ["Ga", 0.9993, 0.8326, 0.5632], ["Ga", 0.9993, 0.3309, 0.5617], ["N", 0.0, 0.5, 0.5492], ["N", 0.1667, 0.8333, 0.5492], ["N", 0.0, 0.0, 0.5492], ["N", 0.1667, 0.3333, 0.5492], ["N", 0.3333, 0.6667, 0.5492], ["N", 0.3333, 0.1667, 0.5492], ["N", 0.5, 0.5, 0.5492], ["N", 0.6667, 0.8333, 0.5492], ["N", 0.5, 0.0, 0.5492], ["N", 0.6667, 0.3333, 0.5492], ["N", 0.8333, 0.6667, 0.5492], ["N", 0.8333, 0.1667, 0.5492], ["Ga", 0.0, 0.5, 0.5059], ["Ga", 0.1667, 0.8333, 0.5059], ["Ga", 0.0, 0.0, 0.5059], ["Ga", 0.1667, 0.3333, 0.5059], ["Ga", 0.3333, 0.6667, 0.5059], ["Ga", 0.3333, 0.1667, 0.5059], ["Ga", 0.5, 0.5, 0.5059], ["Ga", 0.6667, 0.8333, 0.5059], ["Ga", 0.5, 0.0, 0.5059], ["Ga", 0.6667, 0.3333, 0.5059], ["Ga", 0.8333, 0.6667, 0.5059], ["Ga", 0.8333, 0.1667, 0.5059], ["N", 0.1667, 0.6667, 0.4917], ["N", 0.3333, 1.0, 0.4917], ["N", 0.1667, 0.1667, 0.4917], ["N", 0.3333, 0.5, 0.4917], ["N", 0.5, 0.8333, 0.4917], ["N", 0.5, 0.3333, 0.4917], ["N", 0.6667, 0.6667, 0.4917], ["N", 0.8333, 1.0, 0.4917], ["N", 0.6667, 0.1667, 0.4917], ["N", 0.8333, 0.5, 0.4917], ["N", 0.0, 0.8333, 0.4917], ["N", 1.0, 0.3333, 0.4917], ["Ga", 0.1667, 0.6667, 0.4484], ["Ga", 0.3333, 1.0, 0.4484], ["Ga", 0.1667, 0.1667, 0.4484], ["Ga", 0.3333, 0.5, 0.4484], ["Ga", 0.5, 0.8333, 0.4484], ["Ga", 0.5, 0.3333, 0.4484], ["Ga", 0.6667, 0.6667, 0.4484], ["Ga", 0.8333, 1.0, 0.4484], ["Ga", 0.6667, 0.1667, 0.4484], ["Ga", 0.8333, 0.5, 0.4484], ["Ga", 0.0, 0.8333, 0.4484], ["Ga", 1.0, 0.3333, 0.4484], ["N", 0.0, 0.5, 0.4342], ["N", 0.1667, 0.8333, 0.4342], ["N", 0.0, 0.0, 0.4342], ["N", 0.1667, 0.3333, 0.4342], ["N", 0.3333, 0.6667, 0.4342], ["N", 0.3333, 0.1667, 0.4342], ["N", 0.5, 0.5, 0.4342], ["N", 0.6667, 0.8333, 0.4342], ["N", 0.5, 0.0, 0.4342], ["N", 0.6667, 0.3333, 0.4342], ["N", 0.8333, 0.6667, 0.4342], ["N", 0.8333, 0.1667, 0.4342], ["Ga", 0.0, 0.5, 0.3909], ["Ga", 0.1667, 0.8333, 0.3909], ["Ga", 0.0, 0.0, 0.3909], ["Ga", 0.1667, 0.3333, 0.3909], ["Ga", 0.3333, 0.6667, 0.3909], ["Ga", 0.3333, 0.1667, 0.3909], ["Ga", 0.5, 0.5, 0.3909], ["Ga", 0.6667, 0.8333, 0.3909], ["Ga", 0.5, 0.0, 0.3909], ["Ga", 0.6667, 0.3333, 0.3909], ["Ga", 0.8333, 0.6667, 0.3909], ["Ga", 0.8333, 0.1667, 0.3909], ["N", 0.1667, 0.6667, 0.3768], ["N", 0.3333, 1.0, 0.3768], ["N", 0.1667, 0.1667, 0.3768], ["N", 0.3333, 0.5, 0.3768], ["N", 0.5, 0.8333, 0.3768], ["N", 0.5, 0.3333, 0.3768], ["N", 0.6667, 0.6667, 0.3768], ["N", 0.8333, 1.0, 0.3768], ["N", 0.6667, 0.1667, 0.3768], ["N", 0.8333, 0.5, 0.3768], ["N", 0.0, 0.8333, 0.3768], ["N", 1.0, 0.3333, 0.3768], ["H", 0.3333, 1.0, 0.3542], ["H", 0.1667, 0.1667, 0.3542], ["H", 0.3333, 0.5, 0.3542], ["H", 0.5, 0.8333, 0.3542], ["H", 0.6667, 0.6667, 0.3542], ["H", 0.6667, 0.1667, 0.3542], ["H", 0.8333, 0.5, 0.3542], ["H", 0.0, 0.8333, 0.3542], ["H", 1.0, 0.3333, 0.3542], ["Ga", 0.0007, 0.5015, 0.008], ["Ga", 0.169, 0.8369, 0.0001], ["Ga", 0.0022, 0.0054, 0.0009], ["Ga", 0.1724, 0.339, 0.001], ["Ga", 0.3356, 0.6681, 0.9996], ["Ga", 0.3311, 0.1673, 0.9966], ["Ga", 0.4975, 0.4985, 0.9992], ["Ga", 0.6664, 0.8359, 0.0077], ["Ga", 0.5001, 0.0073, 0.9989], ["Ga", 0.6678, 0.3348, 0.0009], ["Ga", 0.8341, 0.6684, 0.0001], ["Ga", 0.8319, 0.1704, 0.9989], ["N", 0.1687, 0.6692, 0.0145], ["N", 0.3331, 0.0028, 0.014], ["N", 0.168, 0.1701, 0.0145], ["N", 0.3379, 0.5055, 0.0148], ["N", 0.5, 0.8385, 0.014], ["N", 0.4992, 0.3332, 0.0135], ["N", 0.6666, 0.6673, 0.014], ["N", 0.8334, 0.0045, 0.0144], ["N", 0.6676, 0.1686, 0.0144], ["N", 0.8344, 0.504, 0.0153], ["N", 0.9999, 0.8351, 0.0137], ["N", 0.9997, 0.3335, 0.0147], ["Ga", 0.1687, 0.6689, 0.0584], ["Ga", 0.3337, 0.0016, 0.057], ["Ga", 0.1681, 0.1672, 0.0573], ["Ga", 0.3344, 0.5008, 0.0577], ["Ga", 0.4983, 0.8345, 0.058], ["Ga", 0.4985, 0.3322, 0.0568], ["Ga", 0.6662, 0.6647, 0.0582], ["Ga", 0.8352, 0.0024, 0.0583], ["Ga", 0.6667, 0.1666, 0.0574], ["Ga", 0.8318, 0.5001, 0.0588], ["Ga", 0.0004, 0.8337, 0.0573], ["Ga", 0.0001, 0.3316, 0.0584], ["N", 0.0, 0.5, 0.0716], ["N", 0.1667, 0.8333, 0.0716], ["N", 0.0, 0.0, 0.0716], ["N", 0.1667, 0.3333, 0.0716], ["N", 0.3333, 0.6667, 0.0716], ["N", 0.3333, 0.1667, 0.0716], ["N", 0.5, 0.5, 0.0716], ["N", 0.6667, 0.8333, 0.0716], ["N", 0.5, 0.0, 0.0716], ["N", 0.6667, 0.3333, 0.0716], ["N", 0.8333, 0.6667, 0.0716], ["N", 0.8333, 0.1667, 0.0716], ["Ga", 0.0, 0.5, 0.1149], ["Ga", 0.1667, 0.8333, 0.1149], ["Ga", 0.0, 0.0, 0.1149], ["Ga", 0.1667, 0.3333, 0.1149], ["Ga", 0.3333, 0.6667, 0.1149], ["Ga", 0.3333, 0.1667, 0.1149], ["Ga", 0.5, 0.5, 0.1149], ["Ga", 0.6667, 0.8333, 0.1149], ["Ga", 0.5, 0.0, 0.1149], ["Ga", 0.6667, 0.3333, 0.1149], ["Ga", 0.8333, 0.6667, 0.1149], ["Ga", 0.8333, 0.1667, 0.1149], ["N", 0.1667, 0.6667, 0.1291], ["N", 0.3333, 1.0, 0.1291], ["N", 0.1667, 0.1667, 0.1291], ["N", 0.3333, 0.5, 0.1291], ["N", 0.5, 0.8333, 0.1291], ["N", 0.5, 0.3333, 0.1291], ["N", 0.6667, 0.6667, 0.1291], ["N", 0.8333, 1.0, 0.1291], ["N", 0.6667, 0.1667, 0.1291], ["N", 0.8333, 0.5, 0.1291], ["N", 0.0, 0.8333, 0.1291], ["N", 1.0, 0.3333, 0.1291], ["Ga", 0.1667, 0.6667, 0.1724], ["Ga", 0.3333, 1.0, 0.1724], ["Ga", 0.1667, 0.1667, 0.1724], ["Ga", 0.3333, 0.5, 0.1724], ["Ga", 0.5, 0.8333, 0.1724], ["Ga", 0.5, 0.3333, 0.1724], ["Ga", 0.6667, 0.6667, 0.1724], ["Ga", 0.8333, 1.0, 0.1724], ["Ga", 0.6667, 0.1667, 0.1724], ["Ga", 0.8333, 0.5, 0.1724], ["Ga", 0.0, 0.8333, 0.1724], ["Ga", 1.0, 0.3333, 0.1724], ["N", 0.0, 0.5, 0.1866], ["N", 0.1667, 0.8333, 0.1866], ["N", 0.0, 0.0, 0.1866], ["N", 0.1667, 0.3333, 0.1866], ["N", 0.3333, 0.6667, 0.1866], ["N", 0.3333, 0.1667, 0.1866], ["N", 0.5, 0.5, 0.1866], ["N", 0.6667, 0.8333, 0.1866], ["N", 0.5, 0.0, 0.1866], ["N", 0.6667, 0.3333, 0.1866], ["N", 0.8333, 0.6667, 0.1866], ["N", 0.8333, 0.1667, 0.1866], ["Ga", 0.0, 0.5, 0.2299], ["Ga", 0.1667, 0.8333, 0.2299], ["Ga", 0.0, 0.0, 0.2299], ["Ga", 0.1667, 0.3333, 0.2299], ["Ga", 0.3333, 0.6667, 0.2299], ["Ga", 0.3333, 0.1667, 0.2299], ["Ga", 0.5, 0.5, 0.2299], ["Ga", 0.6667, 0.8333, 0.2299], ["Ga", 0.5, 0.0, 0.2299], ["Ga", 0.6667, 0.3333, 0.2299], ["Ga", 0.8333, 0.6667, 0.2299], ["Ga", 0.8333, 0.1667, 0.2299], ["N", 0.1667, 0.6667, 0.244], ["N", 0.3333, 1.0, 0.244], ["N", 0.1667, 0.1667, 0.244], ["N", 0.3333, 0.5, 0.244], ["N", 0.5, 0.8333, 0.244], ["N", 0.5, 0.3333, 0.244], ["N", 0.6667, 0.6667, 0.244], ["N", 0.8333, 1.0, 0.244], ["N", 0.6667, 0.1667, 0.244], ["N", 0.8333, 0.5, 0.244], ["N", 0.0, 0.8333, 0.244], ["N", 1.0, 0.3333, 0.244], ["H", 0.3333, 1.0, 0.2666], ["H", 0.1667, 0.1667, 0.2666], ["H", 0.3333, 0.5, 0.2666], ["H", 0.5, 0.8333, 0.2666], ["H", 0.6667, 0.6667, 0.2666], ["H", 0.6667, 0.1667, 0.2666], ["H", 0.8333, 0.5, 0.2666], ["H", 0.0, 0.8333, 0.2666], ["H", 1.0, 0.3333, 0.2666], ["O", 0.3165, 0.1621, 0.957], ["O", 0.1794, 0.6421, 0.9062], ["O", 0.4648, 0.4807, 0.7871], ["Lu", 0.914, 0.7471, 0.7514], ["Lu", 0.4149, 0.9962, 0.8361], ["Lu", 0.9972, 0.8477, 0.6852], ["O", 0.6847, 0.8367, 0.7803], ["O", 0.8252, 0.1827, 0.7766], ["Lu", 0.5485, 0.8226, 0.874], ["Lu", 0.1777, 0.6865, 0.7474], ["Lu", 0.6778, 0.168, 0.6916], ["O", 0.5325, 0.6845, 0.8373], ["O", 0.3416, 0.683, 0.9599], ["O", 0.9878, 0.0902, 0.8969], ["O", 0.4635, 0.9689, 0.792], ["O", 0.1872, 0.8702, 0.8328], ["O", 0.7654, 0.869, 0.8684], ["O", 0.8237, 0.8155, 0.7164], ["O", 0.6262, 0.996, 0.9049], ["Lu", 0.7997, 0.9617, 0.7424], ["Lu", 0.0039, 0.3379, 0.805], ["O", 0.3071, 0.9631, 0.8992], ["O", 0.6677, 0.334, 0.6642], ["Lu", 0.6534, 0.6511, 0.8042], ["Lu", 0.4787, 0.5034, 0.87], ["Lu", 0.487, 0.8287, 0.6928], ["O", 0.3258, 0.6694, 0.6627], ["O", 0.8294, 0.6609, 0.9587], ["O", 0.6361, 0.0232, 0.8426], ["O", 0.8397, 0.1802, 0.9582], ["O", 0.8077, 0.287, 0.8895], ["Zr", 0.6567, 0.4889, 0.9368], ["Lu", 0.6909, 0.359, 0.8588], ["Lu", 0.368, 0.1721, 0.9136], ["Lu", 0.3164, 0.9915, 0.6866], ["O", 0.9852, 0.9994, 0.6594], ["O", 0.3592, 0.7929, 0.8541], ["O", 0.3139, 0.338, 0.7189], ["Lu", 0.4082, 0.0543, 0.7558], ["Zr", 0.8281, 0.7281, 0.8673], ["Lu", 0.8133, 0.0895, 0.8749], ["O", 0.9899, 0.0047, 0.9605], ["O", 0.3011, 0.4223, 0.8401], ["O", 0.6564, 0.9966, 0.7179], ["O", 0.169, 0.5037, 0.7236], ["O", 0.5849, 0.308, 0.9089], ["O", 0.657, 0.5265, 0.8435], ["Lu", 0.339, 0.8455, 0.9343], ["Zr", 0.7408, 0.3707, 0.7743], ["O", 0.4729, 0.6448, 0.7153], ["O", 0.6997, 0.3559, 0.9611], ["Lu", 0.6626, 0.0006, 0.798], ["O", 0.495, 0.9967, 0.6639], ["O", 0.1048, 0.363, 0.9038], ["O", 0.0857, 0.7731, 0.7777], ["O", 0.3389, 0.8641, 0.7236], ["Zr", 0.9772, 0.3393, 0.7368], ["Lu", 0.9999, 0.8427, 0.939], ["O", 0.7848, 0.5719, 0.7796], ["Lu", 0.1578, 0.7781, 0.8749], ["O", 0.776, 0.3304, 0.7323], ["O", 0.1583, 0.9938, 0.715], ["O", 0.3315, 0.3247, 0.8962], ["Lu", 0.3238, 0.6227, 0.8233], ["Lu", 0.0183, 0.191, 0.9372], ["Lu", 0.2807, 0.5194, 0.927], ["O", 0.5425, 0.2503, 0.7804], ["O", 0.9932, 0.6733, 0.7177], ["O", 0.4786, 0.4895, 0.6633], ["Lu", 0.2929, 0.4896, 0.6859], ["Lu", 0.9719, 0.171, 0.6766], ["O", 0.9847, 0.4777, 0.7709], ["O", 0.3421, 0.1679, 0.6617], ["O", 0.6891, 0.595, 0.8993], ["O", 0.1772, 0.3602, 0.9614], ["Lu", 0.6767, 0.179, 0.9306], ["O", 0.2684, 0.1083, 0.7772], ["O", 0.787, 0.1265, 0.6569], ["O", 0.1526, 0.8328, 0.6606], ["O", 0.1033, 0.535, 0.8318], ["O", 0.1647, 0.829, 0.9593], ["O", 0.1318, 0.3194, 0.7695], ["O", 0.9766, 0.9617, 0.7662], ["O", 0.8116, 0.3786, 0.8179], ["Lu", 0.9707, 0.6178, 0.8138], ["O", 0.5103, 0.501, 0.9586], ["O", 0.1526, 0.3296, 0.6581], ["O", 0.6644, 0.4975, 0.713], ["O", 0.6378, 0.8128, 0.6629], ["Lu", 0.3442, 0.5027, 0.7534], ["O", 0.9729, 0.1534, 0.7231], ["Lu", 0.1517, 0.1467, 0.7433], ["Lu", 0.0147, 0.4482, 0.8764], ["Lu", 0.6517, 0.6609, 0.6896], ["O", 0.4866, 0.1566, 0.714], ["O", 0.9286, 0.5887, 0.8633], ["Lu", 0.0888, 0.9551, 0.8059], ["O", 0.5009, 0.02, 0.9585], ["O", 0.8291, 0.6559, 0.6632], ["O", 0.4473, 0.6358, 0.8981], ["O", 0.8905, 0.7694, 0.8234], ["O", 0.9256, 0.3411, 0.6928], ["O", 0.4818, 0.2165, 0.8445], ["O", 0.9754, 0.2522, 0.8479], ["Lu", 0.4768, 0.3263, 0.6931], ["Lu", 0.38, 0.2791, 0.8096], ["O", 0.302, 0.6426, 0.7777], ["Lu", 0.8357, 0.4933, 0.6938], ["Lu", 0.1496, 0.2391, 0.8672], ["O", 0.999, 0.8224, 0.8937], ["O", 0.18, 0.1366, 0.8315]]}, "structure_after_r2scan": {"lattice_angstrom": [[9.567, 5.524, 0.0], [-9.567, 5.524, 0.0], [0.0, 0.0, 45.196]], "sites_fractional": [["Ga", 0.9995, 0.4969, 0.6131], ["Ga", 0.1645, 0.8327, 0.6203], ["Ga", 0.9972, 0.9975, 0.6187], ["Ga", 0.168, 0.3314, 0.618], ["Ga", 0.3348, 0.6684, 0.6223], ["Ga", 0.3331, 0.1655, 0.6216], ["Ga", 0.4974, 0.498, 0.6221], ["Ga", 0.6645, 0.8328, 0.623], ["Ga", 0.4986, 0.998, 0.6225], ["Ga", 0.6625, 0.3294, 0.6231], ["Ga", 0.8314, 0.6648, 0.6218], ["Ga", 0.821, 0.1578, 0.6178], ["N", 0.1665, 0.6653, 0.6065], ["N", 0.3328, 0.998, 0.6068], ["N", 0.167, 0.1639, 0.6056], ["N", 0.3336, 0.5016, 0.6064], ["N", 0.4991, 0.8335, 0.607], ["N", 0.5004, 0.334, 0.6072], ["N", 0.6651, 0.6645, 0.6076], ["N", 0.8288, 0.9946, 0.6052], ["N", 0.6587, 0.1657, 0.606], ["N", 0.8309, 0.4968, 0.6073], ["N", 0.9964, 0.8289, 0.6061], ["N", 0.9954, 0.3277, 0.6056], ["Ga", 0.1692, 0.6687, 0.5629], ["Ga", 0.3344, 0.0005, 0.564], ["Ga", 0.1675, 0.1657, 0.5631], ["Ga", 0.3348, 0.5014, 0.5636], ["Ga", 0.5007, 0.8342, 0.5642], ["Ga", 0.5, 0.3336, 0.5642], ["Ga", 0.6661, 0.6668, 0.5644], ["Ga", 0.832, 0.9978, 0.563], ["Ga", 0.664, 0.1663, 0.5634], ["Ga", 0.8305, 0.4995, 0.5632], ["Ga", 0.9993, 0.8325, 0.5634], ["Ga", 0.9994, 0.331, 0.5622], ["N", 0.0, 0.5, 0.5492], ["N", 0.1667, 0.8333, 0.5492], ["N", 0.0, 0.0, 0.5492], ["N", 0.1667, 0.3333, 0.5492], ["N", 0.3333, 0.6667, 0.5492], ["N", 0.3333, 0.1667, 0.5492], ["N", 0.5, 0.5, 0.5492], ["N", 0.6667, 0.8333, 0.5492], ["N", 0.5, 0.0, 0.5492], ["N", 0.6667, 0.3333, 0.5492], ["N", 0.8333, 0.6667, 0.5492], ["N", 0.8333, 0.1667, 0.5492], ["Ga", 0.0, 0.5, 0.5059], ["Ga", 0.1667, 0.8333, 0.5059], ["Ga", 0.0, 0.0, 0.5059], ["Ga", 0.1667, 0.3333, 0.5059], ["Ga", 0.3333, 0.6667, 0.5059], ["Ga", 0.3333, 0.1667, 0.5059], ["Ga", 0.5, 0.5, 0.5059], ["Ga", 0.6667, 0.8333, 0.5059], ["Ga", 0.5, 0.0, 0.5059], ["Ga", 0.6667, 0.3333, 0.5059], ["Ga", 0.8333, 0.6667, 0.5059], ["Ga", 0.8333, 0.1667, 0.5059], ["N", 0.1667, 0.6667, 0.4917], ["N", 0.3333, 1.0, 0.4917], ["N", 0.1667, 0.1667, 0.4917], ["N", 0.3333, 0.5, 0.4917], ["N", 0.5, 0.8333, 0.4917], ["N", 0.5, 0.3333, 0.4917], ["N", 0.6667, 0.6667, 0.4917], ["N", 0.8333, 1.0, 0.4917], ["N", 0.6667, 0.1667, 0.4917], ["N", 0.8333, 0.5, 0.4917], ["N", 0.0, 0.8333, 0.4917], ["N", 1.0, 0.3333, 0.4917], ["Ga", 0.1667, 0.6667, 0.4484], ["Ga", 0.3333, 1.0, 0.4484], ["Ga", 0.1667, 0.1667, 0.4484], ["Ga", 0.3333, 0.5, 0.4484], ["Ga", 0.5, 0.8333, 0.4484], ["Ga", 0.5, 0.3333, 0.4484], ["Ga", 0.6667, 0.6667, 0.4484], ["Ga", 0.8333, 1.0, 0.4484], ["Ga", 0.6667, 0.1667, 0.4484], ["Ga", 0.8333, 0.5, 0.4484], ["Ga", 0.0, 0.8333, 0.4484], ["Ga", 1.0, 0.3333, 0.4484], ["N", 0.0, 0.5, 0.4342], ["N", 0.1667, 0.8333, 0.4342], ["N", 0.0, 0.0, 0.4342], ["N", 0.1667, 0.3333, 0.4342], ["N", 0.3333, 0.6667, 0.4342], ["N", 0.3333, 0.1667, 0.4342], ["N", 0.5, 0.5, 0.4342], ["N", 0.6667, 0.8333, 0.4342], ["N", 0.5, 0.0, 0.4342], ["N", 0.6667, 0.3333, 0.4342], ["N", 0.8333, 0.6667, 0.4342], ["N", 0.8333, 0.1667, 0.4342], ["Ga", 0.0, 0.5, 0.3909], ["Ga", 0.1667, 0.8333, 0.3909], ["Ga", 0.0, 0.0, 0.3909], ["Ga", 0.1667, 0.3333, 0.3909], ["Ga", 0.3333, 0.6667, 0.3909], ["Ga", 0.3333, 0.1667, 0.3909], ["Ga", 0.5, 0.5, 0.3909], ["Ga", 0.6667, 0.8333, 0.3909], ["Ga", 0.5, 0.0, 0.3909], ["Ga", 0.6667, 0.3333, 0.3909], ["Ga", 0.8333, 0.6667, 0.3909], ["Ga", 0.8333, 0.1667, 0.3909], ["N", 0.1667, 0.6667, 0.3768], ["N", 0.3333, 1.0, 0.3768], ["N", 0.1667, 0.1667, 0.3768], ["N", 0.3333, 0.5, 0.3768], ["N", 0.5, 0.8333, 0.3768], ["N", 0.5, 0.3333, 0.3768], ["N", 0.6667, 0.6667, 0.3768], ["N", 0.8333, 1.0, 0.3768], ["N", 0.6667, 0.1667, 0.3768], ["N", 0.8333, 0.5, 0.3768], ["N", 0.0, 0.8333, 0.3768], ["N", 1.0, 0.3333, 0.3768], ["H", 0.3333, 1.0, 0.3542], ["H", 0.1667, 0.1667, 0.3542], ["H", 0.3333, 0.5, 0.3542], ["H", 0.5, 0.8333, 0.3542], ["H", 0.6667, 0.6667, 0.3542], ["H", 0.6667, 0.1667, 0.3542], ["H", 0.8333, 0.5, 0.3542], ["H", 0.0, 0.8333, 0.3542], ["H", 1.0, 0.3333, 0.3542], ["Ga", 0.0015, 0.5013, 0.0071], ["Ga", 0.1695, 0.8367, 0.9996], ["Ga", 0.0035, 0.0049, 0.0009], ["Ga", 0.1743, 0.3385, 0.001], ["Ga", 0.3375, 0.6673, 0.9998], ["Ga", 0.3329, 0.1666, 0.9964], ["Ga", 0.4983, 0.4975, 0.9985], ["Ga", 0.6676, 0.8357, 0.0068], ["Ga", 0.5022, 0.0072, 0.9983], ["Ga", 0.6698, 0.3345, 0.0005], ["Ga", 0.8355, 0.6683, 0.9998], ["Ga", 0.8341, 0.1707, 0.9986], ["N", 0.1698, 0.6689, 0.0143], ["N", 0.3346, 0.0018, 0.0139], ["N", 0.1699, 0.1694, 0.0146], ["N", 0.3397, 0.5047, 0.0151], ["N", 0.5017, 0.8385, 0.0143], ["N", 0.5011, 0.3331, 0.0135], ["N", 0.6676, 0.6672, 0.0138], ["N", 0.8345, 0.0042, 0.0144], ["N", 0.6695, 0.1685, 0.0144], ["N", 0.8359, 0.5042, 0.0154], ["N", 0.001, 0.8348, 0.014], ["N", 0.002, 0.3343, 0.0147], ["Ga", 0.1686, 0.6688, 0.0579], ["Ga", 0.3339, 0.0014, 0.0566], ["Ga", 0.1685, 0.1672, 0.0571], ["Ga", 0.3346, 0.5006, 0.0575], ["Ga", 0.4988, 0.8347, 0.0577], ["Ga", 0.4989, 0.3322, 0.0565], ["Ga", 0.6662, 0.6647, 0.0577], ["Ga", 0.835, 0.0022, 0.058], ["Ga", 0.6666, 0.1664, 0.0571], ["Ga", 0.8321, 0.5002, 0.0584], ["Ga", 0.0005, 0.8336, 0.0571], ["Ga", 0.0002, 0.3318, 0.058], ["N", 0.0, 0.5, 0.0716], ["N", 0.1667, 0.8333, 0.0716], ["N", 0.0, 0.0, 0.0716], ["N", 0.1667, 0.3333, 0.0716], ["N", 0.3333, 0.6667, 0.0716], ["N", 0.3333, 0.1667, 0.0716], ["N", 0.5, 0.5, 0.0716], ["N", 0.6667, 0.8333, 0.0716], ["N", 0.5, 0.0, 0.0716], ["N", 0.6667, 0.3333, 0.0716], ["N", 0.8333, 0.6667, 0.0716], ["N", 0.8333, 0.1667, 0.0716], ["Ga", 0.0, 0.5, 0.1149], ["Ga", 0.1667, 0.8333, 0.1149], ["Ga", 0.0, 0.0, 0.1149], ["Ga", 0.1667, 0.3333, 0.1149], ["Ga", 0.3333, 0.6667, 0.1149], ["Ga", 0.3333, 0.1667, 0.1149], ["Ga", 0.5, 0.5, 0.1149], ["Ga", 0.6667, 0.8333, 0.1149], ["Ga", 0.5, 0.0, 0.1149], ["Ga", 0.6667, 0.3333, 0.1149], ["Ga", 0.8333, 0.6667, 0.1149], ["Ga", 0.8333, 0.1667, 0.1149], ["N", 0.1667, 0.6667, 0.1291], ["N", 0.3333, 1.0, 0.1291], ["N", 0.1667, 0.1667, 0.1291], ["N", 0.3333, 0.5, 0.1291], ["N", 0.5, 0.8333, 0.1291], ["N", 0.5, 0.3333, 0.1291], ["N", 0.6667, 0.6667, 0.1291], ["N", 0.8333, 1.0, 0.1291], ["N", 0.6667, 0.1667, 0.1291], ["N", 0.8333, 0.5, 0.1291], ["N", 0.0, 0.8333, 0.1291], ["N", 1.0, 0.3333, 0.1291], ["Ga", 0.1667, 0.6667, 0.1724], ["Ga", 0.3333, 1.0, 0.1724], ["Ga", 0.1667, 0.1667, 0.1724], ["Ga", 0.3333, 0.5, 0.1724], ["Ga", 0.5, 0.8333, 0.1724], ["Ga", 0.5, 0.3333, 0.1724], ["Ga", 0.6667, 0.6667, 0.1724], ["Ga", 0.8333, 1.0, 0.1724], ["Ga", 0.6667, 0.1667, 0.1724], ["Ga", 0.8333, 0.5, 0.1724], ["Ga", 0.0, 0.8333, 0.1724], ["Ga", 1.0, 0.3333, 0.1724], ["N", 0.0, 0.5, 0.1866], ["N", 0.1667, 0.8333, 0.1866], ["N", 0.0, 0.0, 0.1866], ["N", 0.1667, 0.3333, 0.1866], ["N", 0.3333, 0.6667, 0.1866], ["N", 0.3333, 0.1667, 0.1866], ["N", 0.5, 0.5, 0.1866], ["N", 0.6667, 0.8333, 0.1866], ["N", 0.5, 0.0, 0.1866], ["N", 0.6667, 0.3333, 0.1866], ["N", 0.8333, 0.6667, 0.1866], ["N", 0.8333, 0.1667, 0.1866], ["Ga", 0.0, 0.5, 0.2299], ["Ga", 0.1667, 0.8333, 0.2299], ["Ga", 0.0, 0.0, 0.2299], ["Ga", 0.1667, 0.3333, 0.2299], ["Ga", 0.3333, 0.6667, 0.2299], ["Ga", 0.3333, 0.1667, 0.2299], ["Ga", 0.5, 0.5, 0.2299], ["Ga", 0.6667, 0.8333, 0.2299], ["Ga", 0.5, 0.0, 0.2299], ["Ga", 0.6667, 0.3333, 0.2299], ["Ga", 0.8333, 0.6667, 0.2299], ["Ga", 0.8333, 0.1667, 0.2299], ["N", 0.1667, 0.6667, 0.244], ["N", 0.3333, 1.0, 0.244], ["N", 0.1667, 0.1667, 0.244], ["N", 0.3333, 0.5, 0.244], ["N", 0.5, 0.8333, 0.244], ["N", 0.5, 0.3333, 0.244], ["N", 0.6667, 0.6667, 0.244], ["N", 0.8333, 1.0, 0.244], ["N", 0.6667, 0.1667, 0.244], ["N", 0.8333, 0.5, 0.244], ["N", 0.0, 0.8333, 0.244], ["N", 1.0, 0.3333, 0.244], ["H", 0.3333, 1.0, 0.2666], ["H", 0.1667, 0.1667, 0.2666], ["H", 0.3333, 0.5, 0.2666], ["H", 0.5, 0.8333, 0.2666], ["H", 0.6667, 0.6667, 0.2666], ["H", 0.6667, 0.1667, 0.2666], ["H", 0.8333, 0.5, 0.2666], ["H", 0.0, 0.8333, 0.2666], ["H", 1.0, 0.3333, 0.2666], ["O", 0.3223, 0.1562, 0.9571], ["O", 0.1948, 0.6414, 0.9071], ["O", 0.4747, 0.4823, 0.7873], ["Lu", 0.9223, 0.7484, 0.7517], ["Lu", 0.4211, 0.9904, 0.8375], ["Lu", 0.9999, 0.8477, 0.6855], ["O", 0.692, 0.8358, 0.7808], ["O", 0.8327, 0.175, 0.7761], ["Lu", 0.5575, 0.818, 0.8752], ["Lu", 0.1851, 0.6848, 0.7472], ["Lu", 0.683, 0.1678, 0.6923], ["O", 0.5433, 0.6815, 0.8381], ["O", 0.348, 0.68, 0.9603], ["O", 0.0017, 0.0857, 0.8976], ["O", 0.4725, 0.9707, 0.793], ["O", 0.1924, 0.8574, 0.8321], ["O", 0.7748, 0.8616, 0.8697], ["O", 0.8291, 0.8168, 0.7168], ["O", 0.646, 0.9939, 0.9061], ["Lu", 0.8081, 0.9651, 0.7434], ["Lu", 0.0098, 0.3311, 0.8048], ["O", 0.3215, 0.9592, 0.8982], ["O", 0.6744, 0.3339, 0.664], ["Lu", 0.6644, 0.6513, 0.8047], ["Lu", 0.4908, 0.5007, 0.8701], ["Lu", 0.4918, 0.8277, 0.6935], ["O", 0.3294, 0.6678, 0.6625], ["O", 0.8311, 0.6601, 0.9589], ["O", 0.6435, 0.0188, 0.844], ["O", 0.8464, 0.1829, 0.9584], ["O", 0.8166, 0.2818, 0.8895], ["Zr", 0.6593, 0.4842, 0.9369], ["Lu", 0.7004, 0.3535, 0.8583], ["Lu", 0.3741, 0.1659, 0.9133], ["Lu", 0.3205, 0.9905, 0.6873], ["O", 0.9867, 0.9975, 0.6589], ["O", 0.3681, 0.7856, 0.8546], ["O", 0.3201, 0.3379, 0.7188], ["Lu", 0.4175, 0.0545, 0.7566], ["Zr", 0.8403, 0.7232, 0.8673], ["Lu", 0.8244, 0.0825, 0.875], ["O", 0.9906, 0.0035, 0.9609], ["O", 0.3136, 0.4167, 0.8401], ["O", 0.6648, 0.9954, 0.7172], ["O", 0.1752, 0.5032, 0.7235], ["O", 0.5905, 0.3012, 0.9093], ["O", 0.6698, 0.5239, 0.8439], ["Lu", 0.3357, 0.8378, 0.9349], ["Zr", 0.7506, 0.3723, 0.7746], ["O", 0.4768, 0.6431, 0.715], ["O", 0.7077, 0.3553, 0.9613], ["Lu", 0.6697, 0.9984, 0.7994], ["O", 0.4989, 0.9947, 0.6638], ["O", 0.1153, 0.3618, 0.9042], ["O", 0.0965, 0.7746, 0.7769], ["O", 0.3461, 0.864, 0.7238], ["Zr", 0.9846, 0.3396, 0.7368], ["Lu", 0.9978, 0.8424, 0.9381], ["O", 0.7947, 0.5723, 0.7796], ["Lu", 0.1667, 0.7706, 0.8748], ["O", 0.7831, 0.3284, 0.7326], ["O", 0.161, 0.9951, 0.7144], ["O", 0.3424, 0.3238, 0.8971], ["Lu", 0.3345, 0.6176, 0.8231], ["Lu", 0.0242, 0.1911, 0.937], ["Lu", 0.2942, 0.5161, 0.9272], ["O", 0.5522, 0.2529, 0.78], ["O", 0.9998, 0.6742, 0.7174], ["O", 0.4833, 0.4887, 0.6632], ["Lu", 0.2963, 0.4879, 0.6861], ["Lu", 0.9756, 0.1695, 0.677], ["O", 0.9927, 0.476, 0.7711], ["O", 0.3505, 0.1678, 0.6614], ["O", 0.7034, 0.5896, 0.8998], ["O", 0.1855, 0.3556, 0.9617], ["Lu", 0.6835, 0.1752, 0.9298], ["O", 0.277, 0.1087, 0.7772], ["O", 0.7912, 0.1266, 0.6569], ["O", 0.1568, 0.8359, 0.6603], ["O", 0.1135, 0.5279, 0.8317], ["O", 0.1617, 0.8262, 0.9591], ["O", 0.1415, 0.3203, 0.7695], ["O", 0.985, 0.9631, 0.7669], ["O", 0.8209, 0.3743, 0.8177], ["Lu", 0.9877, 0.6186, 0.8135], ["O", 0.512, 0.4995, 0.9582], ["O", 0.1566, 0.3275, 0.658], ["O", 0.6702, 0.4962, 0.7128], ["O", 0.6405, 0.8091, 0.6627], ["Lu", 0.3531, 0.5019, 0.7538], ["O", 0.9814, 0.155, 0.7234], ["Lu", 0.1597, 0.1475, 0.7437], ["Lu", 0.023, 0.4416, 0.876], ["Lu", 0.6564, 0.6604, 0.6905], ["O", 0.4926, 0.1561, 0.7142], ["O", 0.9419, 0.5862, 0.8632], ["Lu", 0.0986, 0.9519, 0.8062], ["O", 0.505, 0.0157, 0.9581], ["O", 0.8331, 0.655, 0.6629], ["O", 0.4635, 0.6319, 0.8993], ["O", 0.8999, 0.7678, 0.8235], ["O", 0.9323, 0.3425, 0.6926], ["O", 0.4924, 0.2137, 0.8443], ["O", 0.9862, 0.2472, 0.848], ["Lu", 0.4824, 0.3256, 0.6935], ["Lu", 0.3913, 0.2782, 0.81], ["O", 0.3107, 0.6428, 0.7777], ["Lu", 0.8431, 0.4934, 0.6943], ["Lu", 0.1625, 0.2368, 0.8673], ["O", 0.0117, 0.8192, 0.8935], ["O", 0.1954, 0.1294, 0.8329]]}, "definitions": "The barrier for holes is the channel's valence edge less the insulator's, and that for electrons is the insulator's conduction edge less the channel's. By our own rule, the glass's valence edge passes over one filled level for every 20 anions, which in oxides usually puts it 0.2 to 0.7 eV under the highest, and with nitrogen can put it further. Its conduction edge passes over up to as many empty levels that are spread over fewer than ten atoms.", "run_times": ["r²SCAN and HSE06 on the channel's crystal (4 atoms): 11 s on 16 vCPUs (Intel Xeon).", "melt, quench and vibrations of the glass with PET-MAD, 6 runs (102 atoms): 1,187 to 1,775 s each on 4 vCPUs (AMD EPYC, Intel Xeon).", "r²SCAN relaxation of the glass in the DFT code, 6 runs (102 atoms): 189 to 896 s each on 16 vCPUs (AMD EPYC).", "levels of the glass in the DFT code, once with HSE06 and twice with dielectric-dependent PBE0, 6 runs (102 atoms): 499 to 1,055 s each on 16 vCPUs (AMD EPYC, Intel Xeon).", "melt and quench of the insulator on the channel with PET-MAD, 10 runs (279 atoms): 718 to 1,921 s each on 16 vCPUs (AMD EPYC, Intel Xeon).", "r²SCAN relaxation of the stack in the DFT code, 10 runs (369 atoms): 436 to 735 s each on 16 vCPUs (AMD EPYC, Intel Xeon)."]}